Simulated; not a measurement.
{"material": "amorphous In₅₁Si₂₈Ga₂₁ oxide", "family": "amorphous oxide semiconductors", "design": {"base": "In", "second": "Ga", "second_percent": 21, "third": "Si", "third_percent": 28, "fourth": null, "fourth_percent": 0}, "nominal_atomic_percent": {"Ga": 7.95, "In": 19.32, "O": 62.12, "Si": 10.61}, "method": "One cell of this glass, which learned potentials quenched from the melt and DFT then relaxed. One cell's values scatter about the glass's. Springs kept the hot anions from pairing. So fast a quench leaves more disorder than a real glass has, and the composition may really crystallise or unmix. VASP then calculated the cells in r²SCAN+rVV10 at one k-point, without spin. A cell counts as relaxed if no force is over 0.15 eV/Å. A learned potential proposes how the ions follow a strain or a field, and directions in which it slides are pinned. That can leave one cell's modulus a fifth too high. The moduli are Voigt's averages, an upper bound. Neighbours are counted within 1.32 times the cation's usual distance to its three nearest anions, and their means are over the cations. The mean bond length averages each kind of bond's median. The formation energy is from the elements' crystals and molecules, whose runs had their own cutoff and k-meshes, with no correction. The electrons' responses are plain r²SCAN's. The spectrum is of independent electrons on a finer mesh, with the empty bands raised by HSE06's shift. Tauc's line is fitted where α is 30,000 to 200,000 per cm, and no gap is given where it ends well below the cells' lowest transitions. The index is at 633 nm, from ε∞ in a finite field, with that spectrum's dispersion.", "check_against_measurements": {"summary": "Against measurements on dense films and bulk glasses of oxides and oxynitrides, this method's mean error, and its root-mean-square error in a change, were: density 1% low and 5% (45 cases); Young's modulus 18% low and 21% (29 cases); index 1% high and 3% (34 cases); dielectric constant κ 3% low and 37% (76 cases); Tauc gap 13% low and 23% (31 cases, and 1 with no value). Over amorphous materials of all sorts, they were 1% high and 2% for 50 bond lengths, and 1% high and 13% for 53 coordination numbers. No formation energy or thermal conductivity was compared.", "properties": {"density": {"bar": "met", "least_change_taken_as_resolved": "12%"}, "Young's modulus": {"bar": "missed, with an error in a change of 21% (23% among films), against a bar of 11% and 64% for predicting no change", "least_change_taken_as_resolved": "26%"}, "refractive index": {"bar": "missed, with an error in a change of 4.1% among films, against a bar of 3.5% and 19% for predicting no change", "least_change_taken_as_resolved": "7%"}, "dielectric constant κ": {"bar": "missed, with an error in a change of 37% (45% among films), against a bar of 15% and 90% for predicting no change", "least_change_taken_as_resolved": "57%"}, "mean bond length": {"bar": "missed, with an error in a change of 2.7% among films, against a bar of 2% and 22% for predicting no change", "least_change_taken_as_resolved": "4%"}, "mean coordination number": {"bar": "missed, with an error in a change of 13% (15% among films), against a bar of 10% and 69% for predicting no change", "least_change_taken_as_resolved": "17%"}}}, "atoms_in_the_cell": {"Ga": 8, "In": 20, "O": 64, "Si": 11}, "density_g_per_cm3": 5.16, "youngs_modulus_gpa": 97.076, "mean_coordination": 4.821, "mean_bond_length_angstrom": 1.971, "formation_energy_ev_per_atom": -2.184, "static_dielectric_constant": 11.155, "refractive_index": 1.857, "bulk_modulus_gpa": 95.354, "shear_modulus_gpa": 36.486, "electronic_dielectric_constant": 3.34, "hse06_gap_between_levels_at_gamma_ev": 3.168, "failures": [], "structure_from_the_learned_potential": {"cubic_cell_side_angstrom": 11.064, "positions_angstrom": {"Ga": [[10.302, 0.146, 8.155], [2.47, 7.347, 8.862], [7.406, 11.055, 2.051], [2.136, 4.314, 8.239], [2.021, 5.726, 2.773], [0.897, 5.544, 10.912], [8.642, 7.3, 3.64], [4.448, 9.027, 10.109]], "In": [[4.049, 1.726, 6.887], [9.786, 3.636, 7.669], [1.159, 4.107, 5.349], [4.397, 5.485, 10.799], [6.719, 5.052, 6.713], [5.865, 1.66, 4.198], [8.727, 2.443, 10.687], [6.459, 3.536, 1.81], [6.307, 7.58, 1.273], [9.508, 5.428, 1.625], [4.2, 0.621, 0.973], [2.089, 9.846, 6.34], [7.635, 1.004, 7.212], [3.464, 8.418, 3.596], [7.245, 10.378, 10.245], [2.381, 0.604, 3.669], [0.875, 2.2, 10.624], [5.306, 8.581, 6.904], [10.376, 0.935, 4.872], [1.632, 8.896, 0.882]], "O": [[4.777, 1.928, 8.78], [3.194, 4.644, 1.404], [4.337, 7.685, 0.321], [10.38, 7.733, 3.285], [3.894, 9.107, 5.538], [7.363, 2.485, 8.991], [10.51, 7.492, 5.87], [2.694, 1.169, 10.479], [10.31, 3.114, 4.616], [5.464, 7.757, 3.259], [6.159, 2.026, 6.23], [1.279, 0.524, 5.518], [6.259, 8.846, 9.229], [5.773, 5.555, 2.092], [6.713, 10.709, 3.839], [2.508, 9.656, 10.15], [7.843, 8.413, 4.793], [0.522, 4.647, 7.269], [5.488, 3.585, 10.763], [2.687, 3.334, 6.786], [8.205, 7.003, 1.894], [0.073, 10.186, 0.951], [0.529, 5.213, 1.612], [1.621, 7.901, 7.325], [3.236, 5.663, 8.888], [3.65, 6.097, 3.847], [4.82, 3.404, 3.218], [8.392, 4.008, 6.06], [5.091, 10.681, 10.535], [2.95, 0.0, 7.901], [6.61, 10.101, 6.439], [3.134, 10.2, 2.273], [8.728, 10.947, 5.507], [7.828, 0.829, 0.375], [2.146, 3.815, 3.565], [8.572, 10.918, 8.709], [10.586, 7.214, 8.51], [0.683, 0.418, 9.246], [9.161, 0.113, 2.649], [7.675, 2.973, 3.69], [0.43, 0.758, 3.07], [2.957, 1.957, 1.999], [8.27, 3.931, 0.946], [1.589, 7.186, 10.487], [6.28, 6.36, 10.324], [1.015, 6.025, 4.403], [3.957, 8.326, 8.468], [1.434, 8.739, 4.592], [10.287, 2.8, 9.47], [10.119, 5.752, 10.577], [8.681, 5.28, 8.366], [9.846, 1.579, 7.014], [9.03, 5.32, 3.793], [1.615, 4.056, 10.044], [6.531, 6.985, 7.576], [10.481, 1.694, 0.88], [8.372, 7.563, 9.589], [10.925, 9.688, 7.3], [3.962, 1.08, 4.898], [6.141, 5.661, 4.843], [5.611, 4.356, 8.219], [7.049, 9.497, 1.084], [2.114, 7.512, 2.256], [5.935, 1.335, 2.046]], "Si": [[9.427, 6.383, 9.256], [5.255, 6.121, 3.583], [11.055, 8.071, 7.263], [0.352, 7.528, 4.486], [10.535, 0.335, 1.814], [8.805, 3.848, 4.476], [5.819, 3.082, 9.185], [7.511, 9.959, 5.056], [6.829, 7.313, 9.157], [2.278, 0.024, 9.386], [3.353, 3.443, 2.539]]}}, "structure_relaxed_by_dft": {"cubic_cell_side_angstrom": 11.045, "positions_angstrom": {"Ga": [[10.283, 0.154, 8.144], [2.461, 7.341, 8.836], [7.386, 11.035, 2.043], [2.131, 4.311, 8.228], [2.014, 5.709, 2.773], [0.908, 5.538, 10.901], [8.611, 7.284, 3.663], [4.438, 9.013, 10.08]], "In": [[4.051, 1.722, 6.871], [9.769, 3.639, 7.668], [1.16, 4.099, 5.346], [4.387, 5.458, 10.781], [6.684, 5.006, 6.7], [5.854, 1.663, 4.189], [8.722, 2.449, 10.681], [6.447, 3.522, 1.796], [6.285, 7.558, 1.261], [9.49, 5.442, 1.63], [4.203, 0.629, 0.949], [2.102, 9.823, 6.334], [7.613, 1.029, 7.202], [3.463, 8.402, 3.586], [7.239, 10.343, 10.218], [2.382, 0.593, 3.658], [0.88, 2.199, 10.625], [5.319, 8.567, 6.886], [10.371, 0.937, 4.875], [1.64, 8.884, 0.881]], "O": [[4.816, 1.873, 8.756], [3.19, 4.631, 1.401], [4.317, 7.664, 0.312], [10.35, 7.731, 3.269], [3.902, 9.08, 5.522], [7.376, 2.51, 8.966], [10.467, 7.487, 5.85], [2.708, 1.186, 10.449], [10.303, 3.11, 4.609], [5.454, 7.734, 3.251], [6.152, 2.078, 6.211], [1.292, 0.529, 5.52], [6.242, 8.811, 9.202], [5.751, 5.535, 2.074], [6.688, 10.697, 3.836], [2.51, 9.65, 10.131], [7.808, 8.405, 4.821], [0.52, 4.66, 7.261], [5.476, 3.55, 10.753], [2.685, 3.318, 6.78], [8.174, 7.001, 1.903], [0.07, 10.165, 0.94], [0.526, 5.198, 1.621], [1.611, 7.877, 7.287], [3.24, 5.658, 8.881], [3.642, 6.067, 3.853], [4.81, 3.397, 3.225], [8.382, 3.997, 6.055], [5.095, 10.67, 10.493], [2.957, 0.01, 7.879], [6.583, 10.126, 6.442], [3.139, 10.178, 2.25], [8.707, 10.95, 5.498], [7.821, 0.823, 0.361], [2.133, 3.789, 3.565], [8.545, 10.897, 8.684], [10.565, 7.197, 8.494], [0.691, 0.432, 9.228], [9.14, 0.1, 2.651], [7.673, 2.956, 3.679], [0.431, 0.745, 3.07], [2.954, 1.942, 1.996], [8.256, 3.943, 0.948], [1.573, 7.192, 10.466], [6.265, 6.324, 10.301], [1.007, 6.018, 4.406], [3.936, 8.334, 8.42], [1.428, 8.732, 4.584], [10.285, 2.8, 9.461], [10.103, 5.742, 10.571], [8.654, 5.272, 8.368], [9.83, 1.591, 7.005], [9.017, 5.315, 3.794], [1.624, 4.046, 10.036], [6.525, 6.953, 7.55], [10.46, 1.7, 0.895], [8.354, 7.556, 9.59], [10.904, 9.676, 7.286], [3.963, 1.067, 4.889], [6.15, 5.642, 4.825], [5.568, 4.342, 8.22], [7.023, 9.474, 1.076], [2.109, 7.499, 2.257], [5.923, 1.34, 2.033]], "Si": [[9.41, 6.376, 9.253], [5.246, 6.096, 3.574], [11.024, 8.058, 7.244], [0.342, 7.521, 4.472], [10.513, 0.328, 1.814], [8.798, 3.838, 4.469], [5.816, 3.062, 9.175], [7.487, 9.96, 5.059], [6.818, 7.279, 9.135], [2.284, 0.036, 9.362], [3.342, 3.429, 2.539]]}}, "run_times": ["melt and quench on the learned potential PET-MAD-S 1.6 (with VASP's single points, to correct its pressure), 6 runs (100 to 103 atoms): 3,604 to 4,716 s each on 16 vCPUs (AMD EPYC).", "r²SCAN+rVV10 relaxation in VASP, 6 runs (100 to 103 atoms): 1,018 to 5,728 s each on 16 vCPUs (AMD EPYC, Intel Xeon).", "r²SCAN response to a field in VASP, 4 runs (100 to 103 atoms): 907 to 2,732 s each on 16 vCPUs (AMD EPYC, Intel Xeon).", "r²SCAN+rVV10 force constants in VASP, 4 runs (100 to 103 atoms): 1,479 to 2,170 s each on 16 vCPUs (AMD EPYC, Intel Xeon).", "r²SCAN+rVV10 elastic constants in VASP, 6 runs (100 to 103 atoms): 1,911 to 3,216 s each on 16 vCPUs (AMD EPYC, Intel Xeon).", "HSE06 levels in VASP, 4 runs (100 to 103 atoms): 174 to 481 s each on 16 vCPUs (AMD EPYC, Intel Xeon).", "r²SCAN optical spectrum in VASP, 4 runs (100 to 103 atoms): 1,034 to 2,951 s each on 16 vCPUs (AMD EPYC, Intel Xeon)."]}